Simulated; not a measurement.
{"formula": "NaBa4Sb3O12", "space_group": "Im-3m", "property": "the electronic and static permittivities, Born charges and optical vibrations at Γ", "method": {"name": "the dielectric response, starting from the crystal as relaxed in PBEsol", "program": "our DFT code", "run_in": "PBEsol", "as_run": ["Our DFT code calculated the response to a field and the vibrations at Γ by perturbation theory in PBEsol, for the relaxed crystal."], "by_quantity": ["birefringence: PBEsol, of the electrons alone, at long wavelengths; in size", "refractive index: PBEsol, of the electrons alone, at long wavelengths"], "in_general": "Perturbation theory gives the electronic permittivity and, except in most magnets, the Born charges. Where it can't take the ground state's functional, another stands in. Harmonic vibrations give the ions' part. Against measurements, r²SCAN's electronic permittivity was typically 5% off (HSE06's 2%), at worst 31% high or 66% low, and the top frequency 3%. Across 120 crystals, r²SCAN's static permittivity was typically 4% off below 20, and 21% above. Our DFT code gives the electrons' response and force constants. A repeat uses VASP. Our own scripts take slopes where runs give only forces or Berry phases, impose symmetry and sum rules, find the modes, and apply Gonze and Lee's formulas."}, "notes": ["Our DFT code calculated the response to a field and the vibrations at Γ by perturbation theory in PBEsol, for the relaxed crystal."], "values": {"electronic_permittivity": 4.42, "static_permittivity": 26.8, "refractive_index": 2.102, "birefringence": 0, "lowest_optical_vibration_at_Γ_in_cm⁻¹": 57, "highest_vibration_at_Γ_without_the_longitudinal_shift_in_cm⁻¹": 733, "highest_vibration_at_Γ_with_the_longitudinal_shift_in_cm⁻¹": 756}, "structure": {"cell": {"a": 8.278}, "sites": [["Na", "2a", 0, 0, 0], ["Ba", "8c", 0.25, 0.25, 0.25], ["Sb", "6b", 0, 0.5, 0.5], ["O", "12d", 0.25, 0, 0.5], ["O", "12e", 0.2709, 0, 0]], "relaxed_in": "PBEsol", "starting_structure": "a measured one from the Crystallography Open Database"}, "notes_on_the_results": {"notes": ["Electronic permittivity ε∞, with the ions held: 4.42. Well below the gap and above the vibrations, the mean gives a refractive index of 2.102.", "Born charges in e, as means over directions: Na +1.24, Ba +2.78 (principal values +2.34, +3.00 and +3.00), Sb +4.84 (principal values +3.31, +5.61 and +5.61), O1 −2.46 (principal values −3.99, −1.69 and −1.69), O2 −2.02.", "Static permittivity, with the ions free and the cell held: 26.8. Of the 22.3 that the ions add to the mean, 8.45 comes from the vibration at 203 cm⁻¹ (kinetic energy 73% O and 26% Sb), 6.26 from that at 120 cm⁻¹ (59% Ba, 23% Sb and 18% O) and 3.69 from that at 87 cm⁻¹ (85% Ba). The polar vibrations' mean frequency, weighted by what each adds and taken over inverse squares, is 136 cm⁻¹.", "Optical vibrations at Γ, without the longitudinal shift, run from 57 to 733 cm⁻¹, and number 57. The lowest one's kinetic energy is 100% Ba, and the highest one's 84% O and 15% Sb. With the field that a long polar wave brings, the highest frequency in any direction is 756 cm⁻¹."]}, "run_times": {"this_calculation": ["Our DFT code, PBEsol DFPT Γ-point phonons, permittivity and Born charges with their ground state (20 atoms, 4×4×4 k-mesh, 6×6×6 k-mesh for the field's response in a reduced basis): 2.7 min on 16 vCPUs (Intel Xeon)."]}}